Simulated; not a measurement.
{"material": "NiSi on CdSe(000-1)", "family": "semiconductors under one contact", "design": {"semiconductor": "CdSe", "face": "(000-1)", "contact": "NiSi"}, "name": "NiSi on CdSe(000-1)", "semiconductor": "CdSe", "semiconductor_face": "(000-1)", "contact": "NiSi", "contact_structure": "MnP type", "contact_space_group": "Pnma", "spin": "none, so any magnetic order is left out", "terminating_element": null, "segregated_element": null, "method": "Periodic cells of alternating semiconductor and contact, each with two interfaces and its own orientation of the contact, which takes the strain. The learned potential PET-MAD chose each cell's endings and arrangement. Our DFT code then relaxed all but the semiconductor's middle in r²SCAN (PAW, 480 eV). A barrier joins r²SCAN's Fermi level to the bulk's HSE06 band edges through the electrostatic potential in that middle, with spin–orbit coupling in the valence edge. It is the named face's, and the interface energy is the mean of that face's and the opposite one's. The interface energy is against the bulk semiconductor and the strained contact, whose strain energy is the learned potential's, at the chemical potentials given, which are in the middle of any range that is left free, and against the pure element for any added atoms. That with no reservoir has each cell at the potentials that favour it least, of those that the two crystals allow. A relaxation has settled once its forces are under 0.12 eV/Å and the next step promises under 0.03 eV, or once they are under 0.35 eV/Å and two steps have gained under 0.03 eV.", "check_against_measurements": {"summary": "The calculated electron barriers were compared with 84 published values, for cleanly laid metals and a few silicides on 16 semiconductors, and their difference between two semiconductors under one contact was 0.42 eV off (root mean square), or 0.38 eV without two partly finished cases. Diamond, SiC, GaN and ZnO were then set aside, as their barriers had been 0.6 to 1.2 eV off in separate checks of changing the contact, and on the other eleven it was 0.30 eV off, against 0.58 eV for predicting none, with barriers that were 0.16 eV too low on average, and nearly 0.4 eV on ZnS, ZnTe and CdTe. The difference between two contacts on one III–V crystal was worse than predicting none, and so was that between two nitrides or other such compounds on Si or Ge. On Ge, counting a later comparison, six of the seven contacts that were calculated under 0.35 eV measure 0.49 to 0.60. The ordered alloys, InAs, GaSb, AlSb, AlP, BP, BAs, BeTe, CdSe, the polar faces of CdS, compound contacts on any of these but Si and Ge, hole barriers, interface energies and the effect of changing the face are unchecked.", "properties": {"electron barrier": {"bar": "missed, with an error in a change of 0.42 eV, against a bar of 0.40 and 1.50 for predicting no change, once two partly finished cases are counted", "least_change_taken_as_resolved": "0.45 eV"}}, "failed": {"a barrier's change between two contacts on one III–V crystal": "an error in a change of 0.22 eV, against a bar of 0.40 and 0.17 for predicting no change", "a barrier's change between two nitrides or other such compounds on Si or Ge": "an error in a change of 0.36 eV, against a bar of 0.40 and 0.26 for predicting no change"}}, "notes": ["on this polar face the barrier is rough, as the potential's slope in the semiconductor's middle is followed in a straight line to the face", "every interface is clean and at 0 K; the search lets the outer 3 to 4 Å of each crystal mix, which for a reactive metal can take up most or all of the contact, as that may be only 11 Å thick", "the search is short and can miss the lowest arrangement, and the barriers have no image lowering or band bending", "the k-mesh is shifted to leave out the zone's centre, so states at a band's very edge aren't sampled; a negative barrier means that the Fermi level lies in the band, and its size is rough", "VASP supplied the band edges' small steps from the k-mesh to the true extrema, and the spin–orbit shift", "the search could add or remove outer atoms, so the element that meets the contact needn't be the one that usually ends this face"], "caution": "Some of these results are doubtful; see the notes after them.", "electron_barrier_eV": 0.2, "hole_barrier_eV": 1.22, "hse06_band_gap_eV": 1.41, "interface_energy_J_per_m2": 1.36, "interface_energy_with_no_reservoir_J_per_m2": 2.05, "values_are": "means over the cells", "cells_without_a_result": 0, "barrier_standard_error_eV": 0.09, "barrier_standard_error_is": "from these cells' scatter", "chemical_potentials_against_the_elements_eV": {"Cd": -0.76, "Se": -0.76, "Ni": -0.48, "Si": -0.48}, "cells": [{"contact_face": "(100)", "contact_strains_percent": [3.2, -0.8], "area_angstrom2": 114.5, "formula": "Cd47Ni84Se57Si72", "electron_barrier_eV": 0.21, "hole_barrier_eV": 1.21, "interface_energy_J_per_m2": 1.3, "rough_electron_barrier_at_the_opposite_face_eV": -0.1, "depth_of_the_deepest_atom_whose_bonding_differs_from_the_bulks_angstrom": 3.4, "k_mesh": [4, 4, 1], "largest_force_eV_per_angstrom": 0.066, "relaxation_settled": true, "thickest_mixed_layer_angstrom": 0.0, "contact_atoms": 156, "contact_atoms_over_3.6_angstrom_from_the_semiconductors": 111, "structure_from_the_learned_potential": {"lattice_angstrom": [[8.692, 7.528, 0.0], [-10.865, 3.764, 0.0], [-6.447, -0.463, 42.416]], "species": ["Ni", "Ni", "Ni", "Ni", "Ni", "Ni", "Ni", "Ni", "Ni", "Ni", "Ni", "Ni", "Si", "Si", "Si", "Si", "Si", "Si", "Si", "Si", "Si", "Si", "Si", "Si", "Ni", "Ni", "Ni", "Ni", "Ni", "Ni", "Ni", "Ni", "Ni", "Ni", "Ni", "Ni", "Se", "Se", "Se", "Se", "Se", "Se", "Se", "Se", "Cd", "Cd", "Cd", "Cd", "Cd", "Cd", "Cd", "Se", "Se", "Se", "Se", "Se", "Se", "Se", "Cd", "Cd", "Cd", "Cd", "Cd", "Cd", "Cd", "Se", "Se", "Se", "Se", "Se", "Se", "Se", "Cd", "Cd", "Cd", "Cd", "Cd", "Cd", "Cd", "Se", "Se", "Se", "Se", "Se", "Se", "Se", "Cd", "Cd", "Cd", "Cd", "Cd", "Cd", "Cd", "Se", "Se", "Se", "Se", "Se", "Se", "Se", "Cd", "Cd", "Cd", "Cd", "Cd", "Cd", "Cd", "Se", "Se", "Se", "Se", "Se", "Se", "Se", "Cd", "Cd", "Cd", "Cd", "Cd", "Cd", "Cd", "Se", "Se", "Se", "Se", "Se", "Se", "Se", "Cd", "Cd", "Cd", "Cd", "Cd", "Se", "Se", "Se", "Se", "Se", "Se", "Se", "Ni", "Ni", "Ni", "Ni", "Ni", "Ni", "Ni", "Ni", "Ni", "Ni", "Ni", "Ni", "Si", "Si", "Si", "Si", "Si", "Si", "Si", "Si", "Si", "Si", "Si", "Si", "Ni", "Ni", "Ni", "Ni", "Ni", "Ni", "Ni", "Ni", "Ni", "Ni", "Ni", "Ni", "Si", "Si", "Si", "Si", "Si", "Si", "Si", "Si", "Si", "Si", "Si", "Si", "Ni", "Ni", "Ni", "Ni", "Ni", "Ni", "Ni", "Ni", "Ni", "Ni", "Ni", "Ni", "Si", "Si", "Si", "Si", "Si", "Si", "Si", "Si", "Si", "Si", "Si", "Si", "Ni", "Ni", "Ni", "Ni", "Ni", "Ni", "Ni", "Ni", "Ni", "Ni", "Ni", "Ni", "Si", "Si", "Si", "Si", "Si", "Si", "Si", "Si", "Si", "Si", "Si", "Si", "Ni", "Ni", "Ni", "Ni", "Ni", "Ni", "Ni", "Ni", "Ni", "Ni", "Ni", "Ni", "Si", "Si", "Si", "Si", "Si", "Si", "Si", "Si", "Si", "Si", "Si", "Si"], "cartesian_positions_angstrom": [[4.512, 7.34, -15.888], [3.446, 4.165, -15.88], [-0.938, 9.114, -15.84], [-8.468, 4.767, -15.8], [-3.035, 2.918, -15.77], [-1.985, 6.019, -15.763], [0.668, 6.879, -15.767], [-4.777, 8.72, -15.757], [-1.454, 0.638, -15.763], [-0.416, 3.675, -15.723], [-6.907, 2.527, -15.709], [-5.861, 5.603, -15.688], [2.758, 6.177, -14.924], [1.706, 3.002, -14.872], [-10.224, 3.599, -14.858], [-4.818, 1.763, -14.809], [-3.785, 4.911, -14.767], [-2.74, 7.989, -14.755], [6.033, 6.844, -14.343], [0.562, 8.656, -14.219], [-0.402, 5.488, -14.187], [-5.988, 7.462, -14.122], [-1.548, 2.322, -14.074], [-7.077, 4.211, -14.003], [2.828, 4.442, -13.482], [3.971, 7.418, -13.427], [-1.469, 9.313, -13.368], [-9.146, 5.022, -13.341], [-3.64, 3.095, -13.308], [-4.289, 8.762, -13.272], [1.288, 6.706, -13.273], [-0.872, 0.27, -13.268], [-5.367, 5.476, -13.225], [0.224, 3.531, -13.238], [2.318, 9.619, -13.222], [-2.462, 6.117, -13.23], [-0.731, 7.383, -12.138], [-1.832, 3.989, -12.039], [5.905, 6.989, -11.964], [-4.222, 6.965, -11.836], [2.061, 3.118, -11.815], [-5.425, 3.648, -11.793], [-9.976, 3.479, -11.784], [2.563, 7.798, -11.658], [-0.044, 7.558, -9.456], [-2.094, 3.75, -9.338], [4.268, 7.549, -9.37], [8.671, 7.518, -9.256], [-4.361, 7.489, -9.197], [2.151, 3.725, -9.186], [-6.452, 3.741, -9.203], [-8.656, 4.963, -8.41], [4.334, 5.034, -8.477], [-4.268, 4.975, -8.398], [-2.19, 8.768, -8.439], [-2.211, 1.247, -8.489], [0.017, 5.076, -8.458], [2.089, 8.774, -8.399], [-8.692, 5.018, -5.757], [4.346, 5.018, -5.757], [-4.346, 5.018, -5.757], [-2.173, 8.782, -5.757], [-2.173, 1.255, -5.757], [0.0, 5.018, -5.757], [2.173, 8.782, -5.757], [-6.519, 3.764, -4.877], [-4.346, 7.528, -4.877], [-2.173, 3.764, -4.877], [0.0, 7.528, -4.877], [0.0, 0.0, -4.877], [2.173, 3.764, -4.877], [4.346, 7.528, -4.877], [-6.519, 3.764, -2.212], [-4.346, 7.528, -2.212], [-2.173, 3.764, -2.212], [0.0, 7.528, -2.212], [0.0, 0.0, -2.212], [2.173, 3.764, -2.212], [4.346, 7.528, -2.212], [-8.692, 5.018, -1.332], [4.346, 5.018, -1.332], [-4.346, 5.018, -1.332], [-2.173, 8.782, -1.332], [-2.173, 1.255, -1.332], [0.0, 5.018, -1.332], [2.173, 8.782, -1.332], [-8.692, 5.018, 1.332], [4.346, 5.018, 1.332], [-4.346, 5.018, 1.332], [-2.173, 8.782, 1.332], [-2.173, 1.255, 1.332], [0.0, 5.018, 1.332], [2.173, 8.782, 1.332], [-6.519, 3.764, 2.212], [-4.346, 7.528, 2.212], [-2.173, 3.764, 2.212], [0.0, 7.528, 2.212], [0.0, 0.0, 2.212], [2.173, 3.764, 2.212], [4.346, 7.528, 2.212], [-6.519, 3.764, 4.877], [-4.346, 7.528, 4.877], [-2.173, 3.764, 4.877], [0.0, 7.528, 4.877], [0.0, 0.0, 4.877], [2.173, 3.764, 4.877], [4.346, 7.528, 4.877], [-8.692, 5.018, 5.757], [4.346, 5.018, 5.757], [-4.346, 5.018, 5.757], [-2.173, 8.782, 5.757], [-2.173, 1.255, 5.757], [0.0, 5.018, 5.757], [2.173, 8.782, 5.757], [-8.816, 4.886, 8.4], [4.307, 4.995, 8.358], [-4.318, 5.029, 8.47], [-2.226, 8.738, 8.345], [-2.262, 1.278, 8.384], [-0.015, 4.998, 8.444], [2.248, 8.864, 8.456], [8.515, 7.434, 9.267], [0.017, 7.592, 9.219], [2.164, 3.651, 9.252], [-4.388, 7.587, 9.336], [4.36, 7.447, 9.387], [-6.558, 3.892, 9.465], [-2.114, 3.734, 9.478], [6.425, 6.184, 10.817], [0.08, 8.168, 11.766], [2.332, 3.231, 11.806], [-6.505, 4.514, 12.103], [-1.703, 3.421, 12.143], [-3.743, 5.544, 12.306], [2.564, 9.114, 12.357], [0.771, 0.808, 12.337], [1.081, 5.632, 12.434], [-2.448, 8.799, 12.453], [6.02, 8.279, 12.614], [4.894, 4.461, 12.776], [-1.303, 10.282, 13.908], [-2.519, 6.917, 13.92], [2.879, 5.122, 13.943], [4.036, 8.312, 13.985], [-0.795, 1.324, 14.001], [-5.22, 6.223, 14.01], [1.877, 1.888, 14.006], [-3.567, 4.054, 14.044], [1.453, 7.486, 14.032], [0.284, 4.198, 14.058], [-4.15, 9.329, 14.056], [-6.183, 2.969, 14.189], [-0.686, 8.152, 14.755], [-1.689, 5.001, 14.824], [4.63, 6.292, 14.844], [3.559, 3.123, 14.857], [-2.933, 2.0, 14.871], [-8.198, 3.736, 14.88], [7.958, 6.937, 15.467], [1.419, 5.664, 15.544], [-3.986, 7.554, 15.525], [-5.125, 4.46, 15.58], [0.366, 2.513, 15.586], [2.544, 8.75, 15.643], [-1.889, 6.835, 16.397], [-0.818, 9.934, 16.394], [3.522, 4.922, 16.434], [4.64, 8.093, 16.448], [-2.98, 3.746, 16.467], [-8.421, 5.536, 16.47], [-1.44, 1.372, 16.496], [6.17, 5.795, 16.492], [-5.779, 6.456, 16.51], [0.737, 7.639, 16.508], [-0.312, 4.526, 16.554], [-6.818, 3.245, 16.594], [2.854, 6.916, 17.424], [-2.597, 8.826, 17.372], [-4.727, 2.556, 17.448], [0.654, 0.639, 17.393], [-3.685, 5.718, 17.405], [1.766, 3.784, 17.432], [-0.435, 6.32, 18.09], [5.003, 4.45, 18.089], [0.646, 9.429, 18.083], [6.099, 7.562, 18.093], [-6.927, 5.059, 18.105], [-1.504, 3.177, 18.092], [2.922, 5.15, 18.992], [-2.512, 7.048, 18.978], [4.014, 8.279, 18.99], [-1.431, 10.161, 18.97], [-3.584, 3.922, 18.993], [1.835, 1.997, 18.989], [1.356, 7.444, 19.056], [-4.071, 9.331, 19.037], [-6.253, 3.05, 19.069], [-0.819, 1.175, 19.043], [-5.16, 6.222, 19.055], [0.273, 4.322, 19.066], [4.707, 6.286, 19.951], [-0.726, 8.172, 19.949], [-2.903, 1.908, 19.942], [-8.339, 3.77, 19.945], [-1.807, 5.052, 19.956], [3.613, 3.151, 19.952], [1.446, 5.661, 20.643], [-3.986, 7.553, 20.638], [2.533, 8.793, 20.633], [7.962, 6.916, 20.625], [-5.08, 4.419, 20.627], [0.356, 2.525, 20.628], [3.532, 4.936, 21.532], [-1.9, 6.832, 21.532], [4.623, 8.076, 21.521], [-0.818, 9.96, 21.523], [-2.989, 3.691, 21.52], [-8.426, 5.563, 21.525], [0.753, 7.661, 21.597], [6.185, 5.782, 21.595], [-6.856, 3.267, 21.591], [-1.424, 1.387, 21.587], [-5.769, 6.411, 21.598], [-0.331, 4.523, 21.6], [2.84, 6.935, 22.488], [-2.597, 8.834, 22.494], [-4.77, 2.545, 22.478], [0.654, 0.666, 22.481], [-3.682, 5.688, 22.493], [1.751, 3.791, 22.5], [-0.416, 6.31, 23.179], [5.017, 4.438, 23.183], [0.659, 9.453, 23.17], [6.1, 7.573, 23.173], [-6.953, 5.05, 23.173], [-1.513, 3.165, 23.168], [2.927, 5.148, 24.069], [-2.501, 7.051, 24.058], [4.024, 8.284, 24.056], [-1.423, 10.193, 24.081], [-3.601, 3.886, 24.046], [1.818, 1.99, 24.087], [1.363, 7.456, 24.132], [-4.069, 9.358, 24.145], [-6.249, 3.053, 24.128], [-0.81, 1.175, 24.15], [-5.178, 6.196, 24.126], [0.264, 4.302, 24.142], [4.703, 6.29, 25.053], [-0.713, 8.211, 25.021], [-2.891, 1.889, 25.038], [-8.326, 3.774, 25.05], [-1.822, 5.038, 25.005], [3.594, 3.131, 25.017], [1.422, 5.664, 25.696], [-4.019, 7.585, 25.684], [2.567, 8.793, 25.692], [7.979, 6.934, 25.748], [-5.102, 4.397, 25.69], [0.341, 2.505, 25.743]]}, "structure_relaxed_in_r2scan": {"lattice_angstrom": [[8.692, 7.528, 0.0], [-10.865, 3.764, 0.0], [-6.421, -0.446, 42.441]], "species": ["Ni", "Ni", "Ni", "Ni", "Ni", "Ni", "Ni", "Ni", "Ni", "Ni", "Ni", "Ni", "Si", "Si", "Si", "Si", "Si", "Si", "Si", "Si", "Si", "Si", "Si", "Si", "Ni", "Ni", "Ni", "Ni", "Ni", "Ni", "Ni", "Ni", "Ni", "Ni", "Ni", "Ni", "Se", "Se", "Se", "Se", "Se", "Se", "Se", "Se", "Cd", "Cd", "Cd", "Cd", "Cd", "Cd", "Cd", "Se", "Se", "Se", "Se", "Se", "Se", "Se", "Cd", "Cd", "Cd", "Cd", "Cd", "Cd", "Cd", "Se", "Se", "Se", "Se", "Se", "Se", "Se", "Cd", "Cd", "Cd", "Cd", "Cd", "Cd", "Cd", "Se", "Se", "Se", "Se", "Se", "Se", "Se", "Cd", "Cd", "Cd", "Cd", "Cd", "Cd", "Cd", "Se", "Se", "Se", "Se", "Se", "Se", "Se", "Cd", "Cd", "Cd", "Cd", "Cd", "Cd", "Cd", "Se", "Se", "Se", "Se", "Se", "Se", "Se", "Cd", "Cd", "Cd", "Cd", "Cd", "Cd", "Cd", "Se", "Se", "Se", "Se", "Se", "Se", "Se", "Cd", "Cd", "Cd", "Cd", "Cd", "Se", "Se", "Se", "Se", "Se", "Se", "Se", "Ni", "Ni", "Ni", "Ni", "Ni", "Ni", "Ni", "Ni", "Ni", "Ni", "Ni", "Ni", "Si", "Si", "Si", "Si", "Si", "Si", "Si", "Si", "Si", "Si", "Si", "Si", "Ni", "Ni", "Ni", "Ni", "Ni", "Ni", "Ni", "Ni", "Ni", "Ni", "Ni", "Ni", "Si", "Si", "Si", "Si", "Si", "Si", "Si", "Si", "Si", "Si", "Si", "Si", "Ni", "Ni", "Ni", "Ni", "Ni", "Ni", "Ni", "Ni", "Ni", "Ni", "Ni", "Ni", "Si", "Si", "Si", "Si", "Si", "Si", "Si", "Si", "Si", "Si", "Si", "Si", "Ni", "Ni", "Ni", "Ni", "Ni", "Ni", "Ni", "Ni", "Ni", "Ni", "Ni", "Ni", "Si", "Si", "Si", "Si", "Si", "Si", "Si", "Si", "Si", "Si", "Si", "Si", "Ni", "Ni", "Ni", "Ni", "Ni", "Ni", "Ni", "Ni", "Ni", "Ni", "Ni", "Ni", "Si", "Si", "Si", "Si", "Si", "Si", "Si", "Si", "Si", "Si", "Si", "Si"], "cartesian_positions_angstrom": [[4.508, 7.343, -15.894], [3.453, 4.144, -15.865], [-0.95, 9.111, -15.839], [-8.466, 4.763, -15.772], [-3.049, 2.887, -15.755], [-2.006, 6.001, -15.765], [0.64, 6.86, -15.783], [-4.798, 8.711, -15.76], [-1.465, 0.664, -15.763], [-0.446, 3.64, -15.715], [-6.928, 2.525, -15.686], [-5.876, 5.586, -15.68], [2.74, 6.179, -14.933], [1.703, 3.009, -14.853], [-10.236, 3.595, -14.835], [-4.843, 1.751, -14.771], [-3.803, 4.889, -14.783], [-2.755, 7.966, -14.736], [6.039, 6.851, -14.358], [0.541, 8.608, -14.216], [-0.44, 5.454, -14.203], [-5.969, 7.466, -14.083], [-1.555, 2.315, -14.022], [-7.098, 4.201, -13.94], [2.848, 4.466, -13.488], [3.979, 7.396, -13.448], [-1.459, 9.284, -13.387], [-9.152, 5.029, -13.324], [-3.652, 3.122, -13.308], [-4.271, 8.801, -13.275], [1.234, 6.639, -13.291], [-0.887, 0.284, -13.262], [-5.341, 5.461, -13.239], [0.229, 3.542, -13.243], [2.266, 9.567, -13.208], [-2.494, 6.059, -13.238], [-0.787, 7.33, -12.132], [-1.846, 3.952, -12.008], [5.906, 7.024, -11.964], [-4.256, 6.981, -11.859], [2.078, 3.144, -11.829], [-5.495, 3.633, -11.816], [-9.976, 3.458, -11.812], [2.542, 7.713, -11.674], [-0.027, 7.556, -9.458], [-2.116, 3.725, -9.31], [4.274, 7.516, -9.438], [8.676, 7.505, -9.282], [-4.368, 7.495, -9.215], [2.135, 3.736, -9.213], [-6.462, 3.739, -9.203], [-8.664, 4.971, -8.4], [4.325, 5.025, -8.455], [-4.277, 4.979, -8.382], [-2.188, 8.758, -8.424], [-2.213, 1.214, -8.474], [0.002, 5.072, -8.437], [2.114, 8.765, -8.38], [-8.692, 5.018, -5.757], [4.346, 5.018, -5.757], [-4.346, 5.018, -5.757], [-2.173, 8.782, -5.757], [-2.173, 1.255, -5.757], [0.0, 5.018, -5.757], [2.173, 8.782, -5.757], [-6.519, 3.764, -4.877], [-4.346, 7.528, -4.877], [-2.173, 3.764, -4.877], [0.0, 7.528, -4.877], [0.0, 0.0, -4.877], [2.173, 3.764, -4.877], [4.346, 7.528, -4.877], [-6.519, 3.764, -2.212], [-4.346, 7.528, -2.212], [-2.173, 3.764, -2.212], [0.0, 7.528, -2.212], [0.0, 0.0, -2.212], [2.173, 3.764, -2.212], [4.346, 7.528, -2.212], [-8.692, 5.018, -1.332], [4.346, 5.018, -1.332], [-4.346, 5.018, -1.332], [-2.173, 8.782, -1.332], [-2.173, 1.255, -1.332], [0.0, 5.018, -1.332], [2.173, 8.782, -1.332], [-8.692, 5.018, 1.332], [4.346, 5.018, 1.332], [-4.346, 5.018, 1.332], [-2.173, 8.782, 1.332], [-2.173, 1.255, 1.332], [0.0, 5.018, 1.332], [2.173, 8.782, 1.332], [-6.519, 3.764, 2.212], [-4.346, 7.528, 2.212], [-2.173, 3.764, 2.212], [0.0, 7.528, 2.212], [0.0, 0.0, 2.212], [2.173, 3.764, 2.212], [4.346, 7.528, 2.212], [-6.519, 3.764, 4.877], [-4.346, 7.528, 4.877], [-2.173, 3.764, 4.877], [0.0, 7.528, 4.877], [0.0, 0.0, 4.877], [2.173, 3.764, 4.877], [4.346, 7.528, 4.877], [-8.692, 5.018, 5.757], [4.346, 5.018, 5.757], [-4.346, 5.018, 5.757], [-2.173, 8.782, 5.757], [-2.173, 1.255, 5.757], [0.0, 5.018, 5.757], [2.173, 8.782, 5.757], [-8.798, 4.877, 8.413], [4.308, 5.004, 8.365], [-4.324, 5.04, 8.497], [-2.232, 8.744, 8.356], [-2.247, 1.279, 8.396], [-0.025, 5.009, 8.461], [2.252, 8.872, 8.479], [8.531, 7.437, 9.265], [0.014, 7.602, 9.232], [2.158, 3.656, 9.239], [-4.393, 7.601, 9.328], [4.363, 7.455, 9.369], [-6.55, 3.882, 9.489], [-2.127, 3.741, 9.481], [6.421, 6.186, 10.88], [0.072, 8.171, 11.796], [2.336, 3.262, 11.815], [-6.548, 4.579, 12.176], [-1.661, 3.404, 12.192], [-3.696, 5.508, 12.335], [2.542, 9.134, 12.368], [0.781, 0.807, 12.352], [1.067, 5.633, 12.452], [-2.461, 8.79, 12.478], [6.0, 8.313, 12.586], [4.881, 4.434, 12.761], [-1.321, 10.288, 13.912], [-2.527, 6.906, 13.954], [2.876, 5.102, 13.97], [4.04, 8.343, 14.003], [-0.808, 1.331, 14.009], [-5.218, 6.201, 14.024], [1.872, 1.927, 14.005], [-3.557, 4.033, 14.075], [1.464, 7.472, 14.034], [0.275, 4.194, 14.078], [-4.162, 9.286, 14.073], [-6.172, 2.982, 14.198], [-0.676, 8.141, 14.735], [-1.689, 5.017, 14.845], [4.614, 6.317, 14.831], [3.576, 3.114, 14.864], [-2.924, 2.005, 14.883], [-8.202, 3.736, 14.854], [7.948, 6.938, 15.46], [1.438, 5.665, 15.557], [-3.988, 7.546, 15.547], [-5.112, 4.454, 15.612], [0.358, 2.516, 15.61], [2.551, 8.753, 15.643], [-1.879, 6.868, 16.426], [-0.813, 9.918, 16.396], [3.54, 4.922, 16.446], [4.653, 8.102, 16.463], [-2.958, 3.737, 16.493], [-8.405, 5.516, 16.477], [-1.447, 1.363, 16.513], [6.157, 5.807, 16.486], [-5.78, 6.453, 16.532], [0.744, 7.637, 16.516], [-0.301, 4.549, 16.571], [-6.836, 3.242, 16.59], [2.875, 6.918, 17.444], [-2.59, 8.839, 17.391], [-4.721, 2.559, 17.462], [0.668, 0.624, 17.396], [-3.662, 5.714, 17.422], [1.779, 3.767, 17.442], [-0.418, 6.324, 18.117], [5.009, 4.453, 18.113], [0.658, 9.429, 18.099], [6.103, 7.562, 18.116], [-6.92, 5.051, 18.128], [-1.481, 3.173, 18.112], [2.911, 5.141, 19.007], [-2.512, 7.055, 19.0], [4.011, 8.294, 19.013], [-1.438, 10.166, 18.997], [-3.587, 3.931, 19.02], [1.825, 1.994, 19.017], [1.381, 7.444, 19.076], [-4.058, 9.334, 19.05], [-6.233, 3.05, 19.086], [-0.799, 1.171, 19.054], [-5.143, 6.223, 19.07], [0.294, 4.315, 19.084], [4.701, 6.292, 19.955], [-0.722, 8.18, 19.956], [-2.898, 1.917, 19.951], [-8.341, 3.772, 19.957], [-1.805, 5.061, 19.968], [3.611, 3.15, 19.96], [1.449, 5.668, 20.668], [-3.984, 7.561, 20.666], [2.533, 8.804, 20.661], [7.958, 6.922, 20.653], [-5.079, 4.429, 20.655], [0.355, 2.526, 20.662], [3.553, 4.944, 21.557], [-1.88, 6.836, 21.561], [4.636, 8.074, 21.54], [-0.803, 9.96, 21.545], [-2.97, 3.694, 21.546], [-8.41, 5.566, 21.548], [0.751, 7.667, 21.611], [6.178, 5.785, 21.61], [-6.858, 3.273, 21.605], [-1.429, 1.387, 21.603], [-5.772, 6.416, 21.612], [-0.333, 4.525, 21.612], [2.855, 6.936, 22.495], [-2.585, 8.834, 22.503], [-4.751, 2.544, 22.486], [0.67, 0.661, 22.492], [-3.666, 5.689, 22.506], [1.773, 3.794, 22.514], [-0.394, 6.31, 23.202], [5.035, 4.439, 23.21], [0.67, 9.456, 23.197], [6.11, 7.573, 23.202], [-6.938, 5.049, 23.2], [-1.493, 3.164, 23.195], [2.927, 5.164, 24.099], [-2.505, 7.06, 24.091], [4.023, 8.293, 24.07], [-1.433, 10.203, 24.099], [-3.601, 3.891, 24.072], [1.813, 1.995, 24.104], [1.39, 7.462, 24.146], [-4.049, 9.359, 24.163], [-6.224, 3.05, 24.146], [-0.789, 1.172, 24.167], [-5.158, 6.193, 24.146], [0.289, 4.306, 24.158], [4.713, 6.312, 25.083], [-0.702, 8.223, 25.027], [-2.88, 1.892, 25.062], [-8.324, 3.771, 25.069], [-1.815, 5.045, 25.019], [3.591, 3.142, 25.03], [1.423, 5.686, 25.73], [-4.022, 7.608, 25.721], [2.598, 8.794, 25.723], [7.982, 6.936, 25.775], [-5.102, 4.391, 25.719], [0.337, 2.517, 25.76]]}}, {"contact_face": "(101)", "contact_strains_percent": [-0.4, -2.6], "area_angstrom2": 98.1, "formula": "Cd42Ni64Se48Si61", "electron_barrier_eV": 0.05, "hole_barrier_eV": 1.37, "interface_energy_J_per_m2": 1.35, "rough_electron_barrier_at_the_opposite_face_eV": -0.17, "k_mesh": [4, 2, 1], "largest_force_eV_per_angstrom": 0.046, "relaxation_settled": true, "thickest_mixed_layer_angstrom": 0.0, "contact_atoms": 125, "contact_atoms_over_3.6_angstrom_from_the_semiconductors": 89, "structure_from_the_learned_potential": {"lattice_angstrom": [[6.519, 3.764, 0.0], [-6.519, 11.292, 0.0], [-0.103, -5.463, 41.99]], "species": ["Ni", "Ni", "Ni", "Ni", "Ni", "Ni", "Ni", "Ni", "Si", "Si", "Si", "Si", "Si", "Si", "Si", "Si", "Si", "Si", "Si", "Si", "Si", "Ni", "Ni", "Ni", "Ni", "Ni", "Ni", "Ni", "Ni", "Se", "Se", "Se", "Se", "Se", "Se", "Cd", "Cd", "Cd", "Cd", "Cd", "Cd", "Se", "Se", "Se", "Se", "Se", "Se", "Cd", "Cd", "Cd", "Cd", "Cd", "Cd", "Se", "Se", "Se", "Se", "Se", "Se", "Cd", "Cd", "Cd", "Cd", "Cd", "Cd", "Se", "Se", "Se", "Se", "Se", "Se", "Cd", "Cd", "Cd", "Cd", "Cd", "Cd", "Se", "Se", "Se", "Se", "Se", "Se", "Cd", "Cd", "Cd", "Cd", "Cd", "Cd", "Se", "Se", "Se", "Se", "Se", "Se", "Cd", "Cd", "Cd", "Cd", "Cd", "Cd", "Se", "Se", "Se", "Se", "Se", "Se", "Cd", "Cd", "Cd", "Cd", "Cd", "Cd", "Se", "Se", "Se", "Se", "Se", "Se", "Ni", "Ni", "Ni", "Ni", "Ni", "Ni", "Ni", "Ni", "Si", "Si", "Si", "Si", "Si", "Si", "Si", "Si", "Si", "Si", "Si", "Si", "Si", "Si", "Si", "Si", "Ni", "Ni", "Ni", "Ni", "Ni", "Ni", "Ni", "Ni", "Ni", "Ni", "Ni", "Ni", "Ni", "Ni", "Ni", "Ni", "Si", "Si", "Si", "Si", "Si", "Si", "Si", "Si", "Si", "Si", "Si", "Si", "Si", "Si", "Si", "Si", "Ni", "Ni", "Ni", "Ni", "Ni", "Ni", "Ni", "Ni", "Ni", "Ni", "Ni", "Ni", "Ni", "Ni", "Ni", "Ni", "Si", "Si", "Si", "Si", "Si", "Si", "Si", "Si", "Si", "Si", "Si", "Si", "Si", "Si", "Si", "Si", "Ni", "Ni", "Ni", "Ni", "Ni", "Ni", "Ni", "Ni"], "cartesian_positions_angstrom": [[-4.073, 12.585, -15.527], [-2.316, 9.627, -15.498], [1.606, 10.174, -15.512], [3.25, 7.368, -15.514], [-0.823, 7.007, -15.448], [0.924, 4.061, -15.444], [0.007, 12.953, -15.472], [4.901, 4.572, -15.414], [-5.958, 11.366, -15.226], [-1.088, 3.062, -15.221], [-4.328, 8.578, -15.134], [-2.745, 5.811, -15.095], [-2.132, 13.674, -14.736], [1.192, 8.041, -14.72], [2.798, 5.251, -14.634], [-0.419, 10.867, -14.577], [-2.94, 11.265, -14.111], [0.268, 5.696, -13.917], [1.899, 2.721, -13.754], [-1.28, 8.503, -13.74], [-0.661, 1.322, -13.356], [-3.394, 9.249, -13.189], [-5.053, 11.779, -13.13], [3.875, 3.875, -13.141], [-0.153, 3.511, -13.146], [-1.25, 12.444, -13.139], [0.689, 9.552, -13.143], [2.138, 6.789, -13.096], [-1.772, 6.346, -13.044], [-4.013, 7.189, -12.197], [-2.254, 4.09, -12.142], [-0.433, 14.392, -11.916], [0.251, 7.646, -11.749], [1.971, 4.299, -11.748], [-3.032, 11.27, -11.75], [-4.264, 7.451, -9.596], [-2.16, 3.834, -9.522], [6.421, 3.685, -9.267], [2.198, 3.782, -9.122], [0.059, 7.575, -9.027], [-2.178, 11.308, -9.014], [0.099, 12.462, -8.477], [2.085, 1.243, -8.433], [2.261, 8.824, -8.413], [-2.219, 8.757, -8.438], [4.368, 5.111, -8.454], [-0.033, 5.019, -8.413], [0.0, 12.546, -5.757], [2.173, 1.255, -5.757], [2.173, 8.782, -5.757], [-2.173, 8.782, -5.757], [4.346, 5.018, -5.757], [0.0, 5.018, -5.757], [2.173, 11.292, -4.877], [-2.173, 11.292, -4.877], [4.346, 7.528, -4.877], [0.0, 7.528, -4.877], [0.0, 0.0, -4.877], [2.173, 3.764, -4.877], [2.173, 11.292, -2.212], [-2.173, 11.292, -2.212], [4.346, 7.528, -2.212], [0.0, 7.528, -2.212], [0.0, 0.0, -2.212], [2.173, 3.764, -2.212], [0.0, 12.546, -1.332], [2.173, 1.255, -1.332], [2.173, 8.782, -1.332], [-2.173, 8.782, -1.332], [4.346, 5.018, -1.332], [0.0, 5.018, -1.332], [0.0, 12.546, 1.332], [2.173, 1.255, 1.332], [2.173, 8.782, 1.332], [-2.173, 8.782, 1.332], [4.346, 5.018, 1.332], [0.0, 5.018, 1.332], [2.173, 11.292, 2.212], [-2.173, 11.292, 2.212], [4.346, 7.528, 2.212], [0.0, 7.528, 2.212], [0.0, 0.0, 2.212], [2.173, 3.764, 2.212], [2.173, 11.292, 4.877], [-2.173, 11.292, 4.877], [4.346, 7.528, 4.877], [0.0, 7.528, 4.877], [0.0, 0.0, 4.877], [2.173, 3.764, 4.877], [0.0, 12.546, 5.757], [2.173, 1.255, 5.757], [2.173, 8.782, 5.757], [-2.173, 8.782, 5.757], [4.346, 5.018, 5.757], [0.0, 5.018, 5.757], [-0.071, 12.614, 8.426], [2.088, 1.203, 8.424], [2.195, 8.789, 8.376], [-2.144, 8.864, 8.392], [4.371, 4.927, 8.424], [0.063, 5.008, 8.392], [-4.345, 7.563, 9.124], [-2.146, 3.742, 9.154], [0.012, 7.539, 9.203], [2.173, 3.712, 9.357], [-2.22, 11.332, 9.377], [6.494, 3.751, 9.535], [-4.239, 7.458, 11.711], [-2.178, 3.862, 11.75], [0.031, 7.566, 11.823], [2.163, 3.808, 12.015], [-2.162, 11.309, 12.051], [-0.083, 14.988, 12.307], [2.169, 8.785, 12.749], [-2.141, 8.746, 12.762], [-0.036, 5.094, 12.768], [0.144, 12.32, 12.831], [4.226, 5.208, 12.855], [2.159, 1.288, 13.132], [1.636, 2.713, 15.098], [-0.128, 5.556, 15.056], [-3.449, 11.435, 15.098], [-1.813, 8.494, 15.057], [0.622, 11.851, 15.13], [2.289, 8.936, 15.099], [4.057, 5.918, 15.153], [5.551, 3.4, 15.313], [-2.067, 4.431, 15.3], [-3.732, 7.383, 15.303], [-5.33, 10.264, 15.365], [-0.295, 1.745, 15.404], [1.82, 6.693, 15.669], [0.116, 9.599, 15.711], [-1.519, 12.476, 15.799], [3.407, 3.855, 15.917], [-2.32, 10.097, 16.545], [-0.659, 7.206, 16.503], [0.991, 4.342, 16.566], [2.619, 1.566, 16.749], [3.165, 9.427, 17.176], [1.516, 12.267, 17.218], [4.81, 6.576, 17.256], [6.44, 3.794, 17.357], [-1.151, 5.036, 17.395], [-2.792, 7.89, 17.394], [-4.412, 10.694, 17.502], [0.493, 2.23, 17.541], [1.231, 8.286, 17.391], [-0.422, 11.153, 17.444], [2.843, 5.504, 17.467], [4.508, 2.644, 17.602], [3.446, 7.721, 18.84], [1.825, 10.532, 18.836], [0.205, 13.333, 18.914], [5.075, 4.894, 18.927], [-0.679, 7.216, 18.828], [-2.298, 10.026, 18.874], [2.586, 1.557, 18.996], [0.95, 4.396, 18.887], [1.503, 6.608, 19.04], [-0.104, 9.411, 19.011], [-1.731, 12.208, 19.12], [3.13, 3.784, 19.092], [-1.18, 5.057, 19.661], [-2.796, 7.859, 19.663], [-4.421, 10.665, 19.749], [0.455, 2.232, 19.777], [2.885, 9.271, 20.449], [1.275, 12.059, 20.478], [6.142, 3.604, 20.501], [4.498, 6.474, 20.469], [0.174, 7.71, 21.007], [-1.431, 10.506, 21.045], [3.47, 2.065, 21.102], [1.808, 4.904, 21.037], [2.364, 7.109, 21.226], [0.754, 9.897, 21.236], [-0.863, 12.713, 21.273], [4.004, 4.287, 21.252], [-1.743, 6.595, 21.276], [-3.349, 9.385, 21.304], [1.531, 0.937, 21.333], [-0.132, 3.816, 21.3], [0.458, 6.002, 22.664], [-1.154, 8.799, 22.685], [-2.777, 11.611, 22.696], [2.087, 3.178, 22.666], [2.856, 9.243, 22.731], [1.232, 12.058, 22.743], [6.12, 3.597, 22.766], [4.475, 6.446, 22.728], [-1.472, 4.889, 22.93], [-3.094, 7.674, 22.916], [-4.72, 10.504, 22.929], [0.153, 2.048, 22.9], [2.358, 7.072, 23.516], [0.738, 9.891, 23.53], [-0.894, 12.732, 23.556], [3.98, 4.278, 23.52], [-0.092, 7.523, 24.289], [-1.711, 10.368, 24.304], [3.162, 1.904, 24.259], [1.523, 4.73, 24.261], [-2.788, 5.961, 24.912], [-4.432, 8.817, 24.868], [0.462, 0.349, 24.949], [-1.157, 3.152, 24.844], [-0.609, 5.354, 25.075], [-2.232, 8.193, 25.028], [-3.857, 11.014, 25.07], [1.026, 2.544, 25.017], [1.81, 8.603, 25.134], [0.168, 11.446, 25.148], [5.033, 3.048, 25.152], [3.415, 5.801, 25.141]]}, "structure_relaxed_in_r2scan": {"lattice_angstrom": [[6.519, 3.764, 0.0], [-6.519, 11.292, 0.0], [-0.083, -5.418, 41.949]], "species": ["Ni", "Ni", "Ni", "Ni", "Ni", "Ni", "Ni", "Ni", "Si", "Si", "Si", "Si", "Si", "Si", "Si", "Si", "Si", "Si", "Si", "Si", "Si", "Ni", "Ni", "Ni", "Ni", "Ni", "Ni", "Ni", "Ni", "Se", "Se", "Se", "Se", "Se", "Se", "Cd", "Cd", "Cd", "Cd", "Cd", "Cd", "Se", "Se", "Se", "Se", "Se", "Se", "Cd", "Cd", "Cd", "Cd", "Cd", "Cd", "Se", "Se", "Se", "Se", "Se", "Se", "Cd", "Cd", "Cd", "Cd", "Cd", "Cd", "Se", "Se", "Se", "Se", "Se", "Se", "Cd", "Cd", "Cd", "Cd", "Cd", "Cd", "Se", "Se", "Se", "Se", "Se", "Se", "Cd", "Cd", "Cd", "Cd", "Cd", "Cd", "Se", "Se", "Se", "Se", "Se", "Se", "Cd", "Cd", "Cd", "Cd", "Cd", "Cd", "Se", "Se", "Se", "Se", "Se", "Se", "Cd", "Cd", "Cd", "Cd", "Cd", "Cd", "Se", "Se", "Se", "Se", "Se", "Se", "Ni", "Ni", "Ni", "Ni", "Ni", "Ni", "Ni", "Ni", "Si", "Si", "Si", "Si", "Si", "Si", "Si", "Si", "Si", "Si", "Si", "Si", "Si", "Si", "Si", "Si", "Ni", "Ni", "Ni", "Ni", "Ni", "Ni", "Ni", "Ni", "Ni", "Ni", "Ni", "Ni", "Ni", "Ni", "Ni", "Ni", "Si", "Si", "Si", "Si", "Si", "Si", "Si", "Si", "Si", "Si", "Si", "Si", "Si", "Si", "Si", "Si", "Ni", "Ni", "Ni", "Ni", "Ni", "Ni", "Ni", "Ni", "Ni", "Ni", "Ni", "Ni", "Ni", "Ni", "Ni", "Ni", "Si", "Si", "Si", "Si", "Si", "Si", "Si", "Si", "Si", "Si", "Si", "Si", "Si", "Si", "Si", "Si", "Ni", "Ni", "Ni", "Ni", "Ni", "Ni", "Ni", "Ni"], "cartesian_positions_angstrom": [[-4.092, 12.531, -15.539], [-2.339, 9.581, -15.503], [1.618, 10.126, -15.504], [3.257, 7.33, -15.467], [-0.836, 6.965, -15.414], [0.927, 4.018, -15.414], [-0.013, 12.931, -15.48], [4.912, 4.533, -15.383], [-5.949, 11.318, -15.204], [-1.084, 3.02, -15.162], [-4.356, 8.537, -15.132], [-2.755, 5.776, -15.067], [-2.153, 13.619, -14.724], [1.195, 8.01, -14.684], [2.814, 5.215, -14.61], [-0.403, 10.852, -14.583], [-2.941, 11.229, -14.12], [0.253, 5.644, -13.89], [1.956, 2.668, -13.734], [-1.272, 8.518, -13.745], [-0.68, 1.29, -13.282], [-3.381, 9.202, -13.199], [-5.047, 11.765, -13.113], [3.895, 3.829, -13.143], [-0.083, 3.474, -13.117], [-1.237, 12.397, -13.141], [0.674, 9.535, -13.13], [2.122, 6.723, -13.07], [-1.785, 6.381, -13.06], [-4.094, 7.215, -12.162], [-2.219, 4.118, -12.157], [-0.374, 14.293, -11.911], [0.188, 7.633, -11.745], [2.029, 4.472, -11.763], [-3.041, 11.217, -11.752], [-4.291, 7.462, -9.557], [-2.153, 3.838, -9.539], [6.429, 3.694, -9.292], [2.203, 3.829, -9.157], [0.039, 7.582, -9.044], [-2.201, 11.328, -9.052], [0.073, 12.473, -8.446], [2.077, 1.284, -8.433], [2.258, 8.814, -8.404], [-2.229, 8.78, -8.42], [4.388, 5.121, -8.436], [-0.035, 5.03, -8.396], [0.0, 12.546, -5.757], [2.173, 1.255, -5.757], [2.173, 8.782, -5.757], [-2.173, 8.782, -5.757], [4.346, 5.018, -5.757], [0.0, 5.018, -5.757], [2.173, 11.292, -4.877], [-2.173, 11.292, -4.877], [4.346, 7.528, -4.877], [0.0, 7.528, -4.877], [0.0, 0.0, -4.877], [2.173, 3.764, -4.877], [2.173, 11.292, -2.212], [-2.173, 11.292, -2.212], [4.346, 7.528, -2.212], [0.0, 7.528, -2.212], [0.0, 0.0, -2.212], [2.173, 3.764, -2.212], [0.0, 12.546, -1.332], [2.173, 1.255, -1.332], [2.173, 8.782, -1.332], [-2.173, 8.782, -1.332], [4.346, 5.018, -1.332], [0.0, 5.018, -1.332], [0.0, 12.546, 1.332], [2.173, 1.255, 1.332], [2.173, 8.782, 1.332], [-2.173, 8.782, 1.332], [4.346, 5.018, 1.332], [0.0, 5.018, 1.332], [2.173, 11.292, 2.212], [-2.173, 11.292, 2.212], [4.346, 7.528, 2.212], [0.0, 7.528, 2.212], [0.0, 0.0, 2.212], [2.173, 3.764, 2.212], [2.173, 11.292, 4.877], [-2.173, 11.292, 4.877], [4.346, 7.528, 4.877], [0.0, 7.528, 4.877], [0.0, 0.0, 4.877], [2.173, 3.764, 4.877], [0.0, 12.546, 5.757], [2.173, 1.255, 5.757], [2.173, 8.782, 5.757], [-2.173, 8.782, 5.757], [4.346, 5.018, 5.757], [0.0, 5.018, 5.757], [-0.095, 12.633, 8.451], [2.059, 1.205, 8.448], [2.181, 8.801, 8.389], [-2.166, 8.87, 8.407], [4.358, 4.917, 8.451], [0.062, 5.004, 8.408], [-4.369, 7.572, 9.121], [-2.161, 3.745, 9.128], [-0.005, 7.541, 9.176], [2.158, 3.712, 9.383], [-2.241, 11.332, 9.381], [6.476, 3.757, 9.567], [-4.28, 7.479, 11.723], [-2.214, 3.901, 11.73], [0.011, 7.574, 11.808], [2.114, 3.814, 12.079], [-2.194, 11.275, 12.081], [-0.163, 14.994, 12.418], [2.137, 8.802, 12.725], [-2.165, 8.708, 12.768], [-0.095, 5.122, 12.77], [0.092, 12.312, 12.822], [4.157, 5.268, 12.829], [2.13, 1.273, 13.156], [1.639, 2.654, 15.12], [-0.126, 5.567, 15.088], [-3.448, 11.463, 15.12], [-1.809, 8.485, 15.092], [0.632, 11.821, 15.156], [2.308, 8.922, 15.111], [3.989, 6.008, 15.151], [5.623, 3.302, 15.299], [-2.044, 4.46, 15.305], [-3.726, 7.382, 15.307], [-5.256, 10.213, 15.339], [-0.348, 1.717, 15.343], [1.808, 6.7, 15.693], [0.136, 9.592, 15.7], [-1.502, 12.446, 15.792], [3.46, 3.851, 15.798], [-2.306, 10.103, 16.533], [-0.628, 7.221, 16.504], [1.029, 4.329, 16.527], [2.679, 1.6, 16.761], [3.204, 9.435, 17.175], [1.539, 12.289, 17.228], [4.842, 6.564, 17.228], [6.476, 3.797, 17.311], [-1.119, 5.02, 17.392], [-2.779, 7.899, 17.394], [-4.391, 10.723, 17.497], [0.524, 2.214, 17.496], [1.258, 8.308, 17.395], [-0.394, 11.15, 17.441], [2.886, 5.467, 17.438], [4.546, 2.679, 17.568], [3.47, 7.704, 18.81], [1.836, 10.533, 18.81], [0.204, 13.346, 18.901], [5.092, 4.878, 18.901], [-0.666, 7.202, 18.825], [-2.289, 10.026, 18.87], [2.582, 1.546, 18.992], [0.969, 4.381, 18.863], [1.529, 6.593, 19.01], [-0.094, 9.41, 19.014], [-1.727, 12.224, 19.093], [3.152, 3.767, 19.08], [-1.157, 5.043, 19.653], [-2.784, 7.855, 19.651], [-4.416, 10.665, 19.739], [0.462, 2.219, 19.74], [2.893, 9.26, 20.411], [1.279, 12.062, 20.446], [6.157, 3.61, 20.479], [4.52, 6.456, 20.437], [0.202, 7.712, 20.991], [-1.417, 10.518, 21.022], [3.482, 2.058, 21.076], [1.832, 4.894, 21.008], [2.388, 7.093, 21.201], [0.764, 9.904, 21.226], [-0.854, 12.722, 21.259], [4.022, 4.272, 21.241], [-1.727, 6.596, 21.259], [-3.334, 9.385, 21.287], [1.539, 0.939, 21.328], [-0.105, 3.798, 21.282], [0.473, 5.994, 22.626], [-1.149, 8.809, 22.658], [-2.764, 11.612, 22.674], [2.112, 3.173, 22.64], [2.869, 9.244, 22.688], [1.246, 12.065, 22.715], [6.136, 3.599, 22.741], [4.495, 6.43, 22.699], [-1.46, 4.877, 22.892], [-3.089, 7.676, 22.891], [-4.707, 10.504, 22.913], [0.174, 2.048, 22.892], [2.374, 7.064, 23.483], [0.751, 9.897, 23.515], [-0.884, 12.736, 23.542], [3.997, 4.265, 23.51], [-0.078, 7.523, 24.242], [-1.691, 10.379, 24.279], [3.18, 1.903, 24.249], [1.539, 4.724, 24.229], [-2.775, 5.964, 24.878], [-4.416, 8.819, 24.848], [0.478, 0.349, 24.932], [-1.138, 3.148, 24.818], [-0.594, 5.355, 25.039], [-2.211, 8.202, 24.991], [-3.837, 11.015, 25.058], [1.05, 2.536, 25.008], [1.827, 8.592, 25.086], [0.168, 11.46, 25.14], [5.056, 3.044, 25.147], [3.428, 5.804, 25.114]]}}, {"contact_face": "(010)", "contact_strains_percent": [3.2, -2.5], "area_angstrom2": 114.5, "formula": "Cd49Ni62Se59Si59", "electron_barrier_eV": 0.34, "hole_barrier_eV": 1.07, "interface_energy_J_per_m2": 1.44, "rough_electron_barrier_at_the_opposite_face_eV": -0.18, "k_mesh": [4, 4, 1], "largest_force_eV_per_angstrom": 0.039, "relaxation_settled": true, "thickest_mixed_layer_angstrom": 0.0, "contact_atoms": 121, "contact_atoms_over_3.6_angstrom_from_the_semiconductors": 72, "structure_from_the_learned_potential": {"lattice_angstrom": [[8.692, 7.528, 0.0], [-10.865, 3.764, 0.0], [3.456, 3.808, 39.9]], "species": ["Ni", "Ni", "Si", "Si", "Ni", "Ni", "Ni", "Si", "Si", "Si", "Si", "Ni", "Si", "Ni", "Si", "Ni", "Si", "Si", "Ni", "Ni", "Ni", "Ni", "Ni", "Si", "Ni", "Si", "Ni", "Si", "Si", "Ni", "Si", "Si", "Se", "Se", "Se", "Se", "Se", "Se", "Se", "Se", "Cd", "Cd", "Cd", "Cd", "Cd", "Cd", "Cd", "Se", "Se", "Se", "Se", "Se", "Se", "Se", "Cd", "Cd", "Cd", "Cd", "Cd", "Cd", "Cd", "Se", "Se", "Se", "Se", "Se", "Se", "Se", "Cd", "Cd", "Cd", "Cd", "Cd", "Cd", "Cd", "Se", "Se", "Se", "Se", "Se", "Se", "Se", "Cd", "Cd", "Cd", "Cd", "Cd", "Cd", "Cd", "Se", "Se", "Se", "Se", "Se", "Se", "Se", "Cd", "Cd", "Cd", "Cd", "Cd", "Cd", "Cd", "Se", "Se", "Se", "Se", "Se", "Se", "Se", "Cd", "Cd", "Cd", "Cd", "Cd", "Cd", "Cd", "Se", "Se", "Se", "Se", "Se", "Se", "Se", "Cd", "Cd", "Cd", "Cd", "Cd", "Cd", "Se", "Se", "Se", "Se", "Se", "Se", "Se", "Cd", "Se", "Ni", "Ni", "Se", "Si", "Ni", "Ni", "Ni", "Si", "Si", "Ni", "Si", "Si", "Si", "Si", "Si", "Si", "Si", "Ni", "Ni", "Si", "Ni", "Ni", "Ni", "Ni", "Ni", "Ni", "Ni", "Ni", "Ni", "Ni", "Si", "Si", "Si", "Si", "Si", "Si", "Si", "Si", "Ni", "Ni", "Ni", "Ni", "Si", "Si", "Si", "Si", "Si", "Si", "Si", "Si", "Ni", "Ni", "Ni", "Ni", "Ni", "Ni", "Ni", "Ni", "Ni", "Ni", "Ni", "Ni", "Si", "Si", "Si", "Si", "Si", "Si", "Si", "Si", "Ni", "Ni", "Ni", "Ni", "Si", "Si", "Si", "Si", "Si", "Si", "Si", "Si", "Ni", "Ni", "Ni", "Ni", "Ni", "Ni", "Ni", "Ni"], "cartesian_positions_angstrom": [[-4.2, 8.494, -15.206], [-5.816, 3.771, -15.165], [-3.237, 6.404, -15.182], [-1.6, 11.126, -15.16], [-0.362, 1.967, -15.129], [6.912, 7.318, -15.139], [1.261, 6.671, -15.136], [4.861, 6.277, -15.142], [-2.178, 3.5, -15.124], [-7.669, 5.372, -15.13], [-0.584, 8.279, -15.133], [-5.591, 6.309, -15.103], [2.328, 4.623, -15.103], [-0.077, 4.527, -15.059], [-4.721, 1.75, -15.066], [1.594, 9.162, -14.998], [-0.429, 6.352, -13.599], [-7.47, 3.435, -13.583], [-2.272, 7.728, -13.589], [-9.267, 4.866, -13.552], [-2.344, 5.124, -13.457], [4.953, 7.884, -13.442], [3.285, 3.208, -13.468], [0.894, 3.244, -13.469], [3.441, 5.76, -13.407], [-3.18, 9.793, -13.425], [-3.633, 2.926, -13.39], [-1.727, 1.461, -13.386], [-5.494, 7.948, -13.403], [-0.747, 9.787, -13.403], [-4.767, 4.947, -13.382], [2.442, 7.841, -13.299], [0.042, 0.266, -11.929], [-3.797, 6.803, -11.93], [5.703, 6.123, -11.923], [0.307, 7.886, -11.9], [-1.596, 3.466, -11.902], [2.065, 4.536, -11.83], [-6.659, 4.821, -11.828], [3.747, 9.176, -11.748], [4.333, 7.605, -9.472], [-4.339, 7.527, -9.305], [-6.452, 3.758, -9.299], [-2.152, 3.698, -9.275], [2.232, 3.774, -9.231], [0.025, 7.496, -9.225], [0.016, 0.021, -9.218], [-8.653, 5.029, -8.443], [4.39, 5.094, -8.475], [-4.289, 5.006, -8.433], [-2.157, 8.784, -8.466], [-2.19, 1.21, -8.423], [0.008, 4.998, -8.426], [2.173, 8.803, -8.417], [-8.692, 5.018, -5.757], [4.346, 5.018, -5.757], [-4.346, 5.018, -5.757], [-2.173, 8.782, -5.757], [-2.173, 1.255, -5.757], [0.0, 5.018, -5.757], [2.173, 8.782, -5.757], [-6.519, 3.764, -4.877], [-4.346, 7.528, -4.877], [-2.173, 3.764, -4.877], [0.0, 7.528, -4.877], [0.0, 0.0, -4.877], [2.173, 3.764, -4.877], [4.346, 7.528, -4.877], [-6.519, 3.764, -2.212], [-4.346, 7.528, -2.212], [-2.173, 3.764, -2.212], [0.0, 7.528, -2.212], [0.0, 0.0, -2.212], [2.173, 3.764, -2.212], [4.346, 7.528, -2.212], [-8.692, 5.018, -1.332], [4.346, 5.018, -1.332], [-4.346, 5.018, -1.332], [-2.173, 8.782, -1.332], [-2.173, 1.255, -1.332], [0.0, 5.018, -1.332], [2.173, 8.782, -1.332], [-8.692, 5.018, 1.332], [4.346, 5.018, 1.332], [-4.346, 5.018, 1.332], [-2.173, 8.782, 1.332], [-2.173, 1.255, 1.332], [0.0, 5.018, 1.332], [2.173, 8.782, 1.332], [-6.519, 3.764, 2.212], [-4.346, 7.528, 2.212], [-2.173, 3.764, 2.212], [0.0, 7.528, 2.212], [0.0, 0.0, 2.212], [2.173, 3.764, 2.212], [4.346, 7.528, 2.212], [-6.519, 3.764, 4.877], [-4.346, 7.528, 4.877], [-2.173, 3.764, 4.877], [0.0, 7.528, 4.877], [0.0, 0.0, 4.877], [2.173, 3.764, 4.877], [4.346, 7.528, 4.877], [-8.692, 5.018, 5.757], [4.346, 5.018, 5.757], [-4.346, 5.018, 5.757], [-2.173, 8.782, 5.757], [-2.173, 1.255, 5.757], [0.0, 5.018, 5.757], [2.173, 8.782, 5.757], [-8.749, 5.159, 8.468], [4.115, 4.957, 8.387], [-4.375, 4.972, 8.421], [-2.128, 8.896, 8.406], [-2.116, 1.164, 8.386], [0.144, 4.923, 8.404], [2.198, 8.787, 8.423], [-4.386, 7.59, 8.995], [-2.148, 3.71, 9.154], [-0.001, 7.496, 9.217], [2.153, 3.776, 9.581], [4.382, 7.485, 9.28], [-6.565, 3.76, 9.313], [8.68, 7.55, 9.502], [-4.2, 7.709, 11.536], [-2.256, 3.546, 11.735], [0.132, 7.484, 11.823], [4.682, 7.527, 11.876], [-6.482, 3.997, 11.966], [-0.175, 0.23, 12.255], [-4.125, 5.27, 12.439], [-8.771, 5.346, 12.517], [2.366, 8.66, 12.659], [-2.074, 8.772, 12.732], [-0.273, 5.028, 12.88], [4.906, 5.185, 13.274], [-2.362, 1.458, 13.333], [1.738, 3.687, 14.102], [0.138, 10.206, 14.707], [-3.722, 5.426, 14.797], [-9.308, 4.823, 14.796], [-5.769, 4.358, 14.802], [-1.428, 5.614, 14.853], [-2.429, 7.659, 14.884], [-2.228, 10.156, 14.884], [3.231, 5.768, 14.923], [2.668, 7.993, 14.92], [-4.257, 9.116, 14.943], [-3.819, 1.341, 15.538], [-0.023, 0.641, 16.338], [-2.778, 4.076, 16.331], [-5.56, 2.479, 16.318], [1.565, 5.352, 16.354], [-3.968, 7.077, 16.4], [2.481, 2.31, 16.402], [-1.211, 8.828, 16.442], [1.155, 8.915, 16.44], [-6.011, 6.068, 16.459], [4.35, 6.925, 16.472], [-0.303, 6.777, 16.493], [6.662, 7.05, 16.482], [-7.421, 3.971, 16.51], [-0.454, 4.281, 16.572], [-1.782, 2.07, 16.531], [5.183, 4.881, 16.663], [-4.013, 2.906, 17.972], [-9.389, 4.775, 18.142], [-2.38, 7.602, 18.102], [3.108, 5.742, 18.074], [-0.304, 2.541, 18.097], [-5.828, 4.446, 18.108], [1.296, 7.287, 18.053], [-4.094, 9.159, 18.137], [5.722, 8.412, 18.062], [0.235, 10.24, 18.126], [-1.444, 5.563, 18.12], [3.976, 3.61, 18.08], [3.325, 8.292, 18.121], [-2.105, 10.188, 18.084], [-3.771, 5.433, 18.071], [1.656, 3.622, 18.093], [-5.494, 2.438, 19.74], [-0.073, 0.554, 19.77], [-3.9, 7.108, 19.746], [1.553, 5.281, 19.74], [-2.876, 4.112, 19.732], [2.575, 2.267, 19.766], [-1.229, 8.84, 19.754], [4.237, 6.977, 19.74], [-1.881, 2.095, 19.764], [-7.325, 3.969, 19.799], [-0.257, 6.804, 19.737], [5.168, 4.912, 19.704], [-0.471, 4.242, 19.727], [-5.921, 6.107, 19.786], [1.16, 8.939, 19.788], [6.603, 7.069, 19.763], [-3.972, 2.91, 21.444], [-9.416, 4.783, 21.441], [-2.364, 7.595, 21.424], [3.09, 5.743, 21.408], [-0.345, 2.578, 21.417], [-5.764, 4.421, 21.431], [1.286, 7.257, 21.414], [-4.174, 9.134, 21.405], [5.662, 8.383, 21.42], [0.214, 10.255, 21.431], [-1.384, 5.549, 21.41], [4.028, 3.703, 21.402], [3.306, 8.294, 21.403], [-2.148, 10.154, 21.424], [-3.755, 5.455, 21.417], [1.665, 3.6, 21.411], [-5.51, 2.425, 23.106], [-0.105, 0.537, 23.081], [-3.897, 7.098, 23.098], [1.566, 5.278, 23.093], [-2.822, 4.172, 23.118], [2.575, 2.281, 23.078], [-1.232, 8.827, 23.094], [4.214, 6.994, 23.097], [-1.896, 2.107, 23.062], [-7.332, 3.981, 23.081], [-0.25, 6.794, 23.081], [5.155, 4.921, 23.086], [-0.448, 4.239, 23.094], [-5.921, 6.121, 23.041], [1.168, 8.932, 23.061], [6.582, 7.054, 23.08]]}, "structure_relaxed_in_r2scan": {"lattice_angstrom": [[8.692, 7.528, 0.0], [-10.865, 3.764, 0.0], [3.56, 3.761, 39.946]], "species": ["Ni", "Ni", "Si", "Si", "Ni", "Ni", "Ni", "Si", "Si", "Si", "Si", "Ni", "Si", "Ni", "Si", "Ni", "Si", "Si", "Ni", "Ni", "Ni", "Ni", "Ni", "Si", "Ni", "Si", "Ni", "Si", "Si", "Ni", "Si", "Si", "Se", "Se", "Se", "Se", "Se", "Se", "Se", "Se", "Cd", "Cd", "Cd", "Cd", "Cd", "Cd", "Cd", "Se", "Se", "Se", "Se", "Se", "Se", "Se", "Cd", "Cd", "Cd", "Cd", "Cd", "Cd", "Cd", "Se", "Se", "Se", "Se", "Se", "Se", "Se", "Cd", "Cd", "Cd", "Cd", "Cd", "Cd", "Cd", "Se", "Se", "Se", "Se", "Se", "Se", "Se", "Cd", "Cd", "Cd", "Cd", "Cd", "Cd", "Cd", "Se", "Se", "Se", "Se", "Se", "Se", "Se", "Cd", "Cd", "Cd", "Cd", "Cd", "Cd", "Cd", "Se", "Se", "Se", "Se", "Se", "Se", "Se", "Cd", "Cd", "Cd", "Cd", "Cd", "Cd", "Cd", "Se", "Se", "Se", "Se", "Se", "Se", "Se", "Cd", "Cd", "Cd", "Cd", "Cd", "Cd", "Se", "Se", "Se", "Se", "Se", "Se", "Se", "Cd", "Se", "Ni", "Ni", "Se", "Si", "Ni", "Ni", "Ni", "Si", "Si", "Ni", "Si", "Si", "Si", "Si", "Si", "Si", "Si", "Ni", "Ni", "Si", "Ni", "Ni", "Ni", "Ni", "Ni", "Ni", "Ni", "Ni", "Ni", "Ni", "Si", "Si", "Si", "Si", "Si", "Si", "Si", "Si", "Ni", "Ni", "Ni", "Ni", "Si", "Si", "Si", "Si", "Si", "Si", "Si", "Si", "Ni", "Ni", "Ni", "Ni", "Ni", "Ni", "Ni", "Ni", "Ni", "Ni", "Ni", "Ni", "Si", "Si", "Si", "Si", "Si", "Si", "Si", "Si", "Ni", "Ni", "Ni", "Ni", "Si", "Si", "Si", "Si", "Si", "Si", "Si", "Si", "Ni", "Ni", "Ni", "Ni", "Ni", "Ni", "Ni", "Ni"], "cartesian_positions_angstrom": [[-4.305, 8.488, -15.302], [-5.998, 3.819, -15.323], [-3.341, 6.388, -15.209], [-1.693, 11.186, -15.222], [-0.433, 2.034, -15.203], [6.797, 7.35, -15.221], [1.164, 6.742, -15.185], [4.757, 6.267, -15.177], [-2.241, 3.551, -15.091], [-7.765, 5.404, -15.214], [-0.597, 8.461, -15.117], [-5.674, 6.301, -15.167], [2.305, 4.712, -15.096], [-0.109, 4.594, -15.065], [-4.646, 1.971, -14.947], [1.649, 9.17, -14.907], [-0.539, 6.406, -13.639], [-7.601, 3.455, -13.63], [-2.335, 7.758, -13.761], [-9.345, 4.96, -13.663], [-2.54, 5.196, -13.389], [4.937, 7.876, -13.46], [3.227, 3.22, -13.538], [0.796, 3.316, -13.45], [3.513, 5.729, -13.342], [-3.319, 9.75, -13.581], [-3.331, 2.805, -13.145], [-1.628, 1.308, -13.432], [-5.497, 7.862, -13.448], [-1.007, 9.953, -13.396], [-4.791, 4.627, -13.583], [2.468, 7.812, -13.276], [0.086, 0.395, -11.896], [-3.758, 6.889, -11.956], [5.717, 6.135, -11.959], [0.397, 7.714, -11.859], [-1.49, 3.664, -11.846], [2.118, 4.527, -11.821], [-6.562, 4.727, -11.892], [3.839, 9.141, -11.69], [4.373, 7.576, -9.445], [-4.268, 7.532, -9.34], [-6.39, 3.682, -9.376], [-2.136, 3.717, -9.264], [2.293, 3.721, -9.242], [0.062, 7.412, -9.211], [0.05, 0.013, -9.181], [-8.581, 4.98, -8.442], [4.442, 5.066, -8.466], [-4.284, 5.009, -8.428], [-2.097, 8.766, -8.445], [-2.158, 1.211, -8.409], [0.072, 4.934, -8.381], [2.197, 8.763, -8.397], [-8.692, 5.018, -5.757], [4.346, 5.018, -5.757], [-4.346, 5.018, -5.757], [-2.173, 8.782, -5.757], [-2.173, 1.255, -5.757], [0.0, 5.018, -5.757], [2.173, 8.782, -5.757], [-6.519, 3.764, -4.877], [-4.346, 7.528, -4.877], [-2.173, 3.764, -4.877], [0.0, 7.528, -4.877], [0.0, 0.0, -4.877], [2.173, 3.764, -4.877], [4.346, 7.528, -4.877], [-6.519, 3.764, -2.212], [-4.346, 7.528, -2.212], [-2.173, 3.764, -2.212], [0.0, 7.528, -2.212], [0.0, 0.0, -2.212], [2.173, 3.764, -2.212], [4.346, 7.528, -2.212], [-8.692, 5.018, -1.332], [4.346, 5.018, -1.332], [-4.346, 5.018, -1.332], [-2.173, 8.782, -1.332], [-2.173, 1.255, -1.332], [0.0, 5.018, -1.332], [2.173, 8.782, -1.332], [-8.692, 5.018, 1.332], [4.346, 5.018, 1.332], [-4.346, 5.018, 1.332], [-2.173, 8.782, 1.332], [-2.173, 1.255, 1.332], [0.0, 5.018, 1.332], [2.173, 8.782, 1.332], [-6.519, 3.764, 2.212], [-4.346, 7.528, 2.212], [-2.173, 3.764, 2.212], [0.0, 7.528, 2.212], [0.0, 0.0, 2.212], [2.173, 3.764, 2.212], [4.346, 7.528, 2.212], [-6.519, 3.764, 4.877], [-4.346, 7.528, 4.877], [-2.173, 3.764, 4.877], [0.0, 7.528, 4.877], [0.0, 0.0, 4.877], [2.173, 3.764, 4.877], [4.346, 7.528, 4.877], [-8.692, 5.018, 5.757], [4.346, 5.018, 5.757], [-4.346, 5.018, 5.757], [-2.173, 8.782, 5.757], [-2.173, 1.255, 5.757], [0.0, 5.018, 5.757], [2.173, 8.782, 5.757], [-8.763, 5.138, 8.475], [4.112, 4.948, 8.389], [-4.392, 4.975, 8.43], [-2.147, 8.891, 8.417], [-2.118, 1.142, 8.398], [0.12, 4.925, 8.41], [2.185, 8.782, 8.437], [-4.397, 7.586, 9.012], [-2.164, 3.7, 9.126], [-0.019, 7.49, 9.211], [2.137, 3.766, 9.557], [4.367, 7.468, 9.265], [-6.58, 3.758, 9.313], [8.678, 7.538, 9.52], [-4.208, 7.713, 11.567], [-2.272, 3.556, 11.716], [0.096, 7.445, 11.832], [4.634, 7.447, 11.876], [-6.51, 3.982, 11.988], [-0.154, 0.224, 12.303], [-4.153, 5.258, 12.416], [-8.762, 5.363, 12.531], [2.334, 8.64, 12.61], [-2.078, 8.764, 12.761], [-0.283, 4.982, 12.878], [4.911, 5.135, 13.34], [-2.393, 1.43, 13.249], [1.806, 3.706, 14.138], [0.135, 10.222, 14.713], [-3.737, 5.425, 14.798], [-9.278, 4.848, 14.859], [-5.727, 4.303, 14.82], [-1.445, 5.628, 14.828], [-2.409, 7.661, 14.939], [-2.227, 10.166, 14.904], [3.256, 5.783, 15.004], [2.666, 7.966, 14.868], [-4.226, 9.104, 14.978], [-3.801, 1.222, 15.334], [-0.091, 0.706, 16.292], [-2.789, 4.13, 16.374], [-5.472, 2.37, 16.324], [1.559, 5.353, 16.36], [-3.984, 7.082, 16.406], [2.533, 2.31, 16.422], [-1.167, 8.839, 16.439], [1.184, 8.907, 16.435], [-5.985, 6.051, 16.473], [4.349, 6.978, 16.537], [-0.286, 6.776, 16.452], [6.657, 7.052, 16.498], [-7.377, 3.946, 16.517], [-0.461, 4.295, 16.545], [-1.87, 2.104, 16.536], [5.175, 4.901, 16.684], [-3.992, 2.912, 18.014], [-9.408, 4.779, 18.085], [-2.372, 7.607, 18.076], [3.101, 5.734, 18.069], [-0.336, 2.567, 18.076], [-5.809, 4.424, 18.105], [1.269, 7.282, 18.062], [-4.092, 9.166, 18.143], [5.701, 8.41, 18.075], [0.244, 10.226, 18.117], [-1.407, 5.573, 18.112], [3.967, 3.605, 18.07], [3.292, 8.29, 18.208], [-2.101, 10.196, 18.091], [-3.763, 5.445, 18.106], [1.641, 3.621, 18.108], [-5.483, 2.467, 19.762], [-0.058, 0.574, 19.755], [-3.879, 7.11, 19.757], [1.569, 5.302, 19.747], [-2.85, 4.134, 19.75], [2.546, 2.252, 19.754], [-1.229, 8.838, 19.745], [4.236, 6.959, 19.766], [-1.883, 2.107, 19.753], [-7.328, 3.969, 19.788], [-0.269, 6.805, 19.757], [5.164, 4.908, 19.696], [-0.455, 4.254, 19.753], [-5.924, 6.107, 19.776], [1.165, 8.945, 19.802], [6.615, 7.078, 19.772], [-3.965, 2.925, 21.469], [-9.423, 4.782, 21.453], [-2.364, 7.583, 21.448], [3.095, 5.748, 21.439], [-0.368, 2.597, 21.432], [-5.793, 4.406, 21.459], [1.275, 7.254, 21.428], [-4.188, 9.128, 21.405], [5.671, 8.397, 21.419], [0.237, 10.266, 21.453], [-1.361, 5.537, 21.458], [4.0, 3.703, 21.378], [3.297, 8.302, 21.392], [-2.155, 10.154, 21.392], [-3.762, 5.441, 21.416], [1.641, 3.604, 21.396], [-5.487, 2.42, 23.135], [-0.116, 0.528, 23.068], [-3.955, 7.057, 23.073], [1.578, 5.3, 23.119], [-2.799, 4.22, 23.174], [2.568, 2.284, 23.066], [-1.225, 8.835, 23.068], [4.229, 7.05, 23.115], [-1.907, 2.128, 23.066], [-7.311, 3.976, 23.164], [-0.237, 6.799, 23.112], [5.125, 4.946, 23.069], [-0.428, 4.247, 23.163], [-5.976, 6.132, 22.981], [1.184, 8.927, 23.065], [6.591, 7.058, 23.06]]}}], "notes_on_the_results": {"notes": ["in cells 1, 2 and 3 the two interfaces together are rich in the semiconductor's anions, as the search could choose among a face's endings and add atoms; a real contact with fewer to draw on could have another barrier", "at electron barriers under 0.16 eV the Fermi level is inside r²SCAN's own conduction band, whose electrons may hold the barrier up", "the search could add or remove atoms at the chemical potentials given, as if from a reservoir, and the interface energy includes what that gained; had the two crystals been their only source, with pure elements left over, the same cells would give 2.05 J/m², or less if those elements reacted in turn", "the calculated gap is 0.2 to 0.4 eV narrower than the measured one"]}, "run_times": ["structure search with the learned potential PET-MAD, 4 runs (181 to 260 atoms): 715 to 1,616 s each on 16 vCPUs (AMD EPYC, Intel Xeon).", "r²SCAN relaxation in our DFT code, 3 runs (215 to 260 atoms): 852 to 1,135 s each on 60 vCPUs (AMD EPYC).", "r²SCAN single point in our DFT code (260 atoms): 3,778 s on 60 vCPUs (AMD EPYC).", "r²SCAN single point in our DFT code, 2 runs (215 to 229 atoms): 328 to 689 s each on 60 vCPUs (AMD EPYC)."]}